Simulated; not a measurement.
{"material": "amorphous SiO₂/largely crystalline HfO₂ with an oxide layer of 50% Al and 50% Ca", "family": "dipole layers between amorphous silica and largely crystalline hafnia", "design": {"dopant": "Ca", "codopant": "Al", "share": 50}, "added_cations_1e14_per_cm2": {"Al": 3.63, "Ca": 3.63}, "method": "Learned potentials made this structure. NEP89 quenched the two films, and PET-MAD relaxed them, and then, with every mass set to 25 u, melted the middle of the stack at 5000 K, held it at 3200 K for 4.5 ps, cooled it to 1400 K in 9 ps and then to 100 K, and relaxed it. r²SCAN at 500 eV (PAW, Γ point, dipole correction) then relaxed it for up to 12 steps, towards 0.12 eV/Å. Atoms tagged 0 stayed where the potentials put them, and those tagged 2 moved as one body. The undoped stacks' and crystalline oxides' values were calculated beforehand in the DFT code, with the same PAW files. A threshold shift is the vacuum step of a blank, which is the same stack with a layer of HfO₂, less this stack's.", "check_against_measurements": "This method missed its check: for six elements, differences between mean shifts were 0.32 V off, where 0.25 was allowed and predicting no change gives 0.44. That supports a large change's direction, and not its size. The other quantities are unchecked. Measured with Al alone, in other stacks: +40 mV for each 10¹⁴/cm² (Suarez-Segovia et al., IEEE Electron Device Letters), and +0.12 V for 0.56 nm of its oxide (Zheng et al., IEEE Transactions on Electron Devices, 2022). No measured shift was compared for Ca.", "limits": "There is no silicon channel, gate metal or fixed charge, and the layer was put at the interface by hand. The potentials have no explicit long-range electrostatics. PET-MAD's energies favour large dipoles more than r²SCAN's do, so it probably exaggerates differences between layers. The slab's free faces can set its gap. The melt's height is fixed by an assumed volume for each oxide, which the added thickness mostly repeats.", "note": "This is one small glass. Its step scatters from glass to glass by 0.6 to 1.2 V, depending on the layer, so only the mean of many is a prediction. A state's shares are as the DFT code divides it among the atoms, and another division would give other shares.", "zero_of_the_shifts": "The blank only adds HfO₂ to HfO₂, which should shift nothing, yet its vacuum step lies 0.26 ± 0.05 V from that of the stack with no layer, for an unknown cause. So the zero of these shifts is unsure by about that much, and those from the blank were mostly more negative than the measured ones.", "threshold_shift_of_all_cells_V": {"mean": -0.407, "standard_error": 0.08, "cells": 128, "mean_from_the_stack_with_no_layer": -0.143}, "r2SCAN": {"vacuum_step_hafnia_less_silica_eV": -1.092, "slab_gap_eV": 4.133, "highest_filled_state_shares": {"Si": 0.0, "O": 0.95, "Hf": 0.02, "Al": 0.02, "Ca": 0.01}, "lowest_empty_state_shares": {"Si": 0.0, "O": 0.41, "Hf": 0.58, "Al": 0.0, "Ca": 0.0}, "threshold_shift_V": -0.74, "largest_force_left_eV_per_angstrom": 0.111, "dopants": {"Al": {"effective_coordination_number": 4.53, "oxygen_bond_angstrom": 1.838, "share_of_its_oxygens_on_Si": 0.23, "share_of_its_oxygens_on_Hf": 0.62}, "Ca": {"effective_coordination_number": 4.45, "oxygen_bond_angstrom": 2.359, "share_of_its_oxygens_on_Si": 0.59, "share_of_its_oxygens_on_Hf": 0.47}}, "Si_O_Si_bridges": 43, "oxygens_on_one_Si": 10, "O_O_bonds": 0}, "structure_from_the_learned_potentials": {"cell_angstrom": [10.5, 10.5, 29.0], "elements": "Si O O O O Si O Si O O O O O O O O Si O O O O Si Si O Si Si Si Si O O O O O O O O O Si O O O Si Si O O O Si O Si Si Si Si O O Si O O O O O O O Si Si O O Si Si O Si O O Hf O O O Hf O O Hf O Hf Hf Hf O O O Hf Hf Hf O O O O O O O O O O O Hf O Hf Hf O O O Hf Hf O Hf O Hf O O O O O Hf Hf O O O O O Hf O O O O Hf Hf O Hf O O O O O O O Hf Hf O O O Al O Ca Ca O Al O O Al O Ca O Ca O Al", "tags": "111110011001101000000000011101110111111111001001100110110110101100000001212111111121211212121212122122221121111111212222212221112212211122221222111111111111111111", "positions_angstrom": [[1.239, 9.977, 11.9], [5.697, 3.419, 10.953], [7.819, 10.484, 13.129], [0.998, 8.4, 12.176], [3.902, 10.214, 10.586], [8.188, 0.898, 7.051], [1.486, 5.811, 5.403], [4.149, 10.282, 12.183], [0.461, 5.952, 12.577], [5.612, 6.841, 7.399], [10.018, 4.666, 8.662], [8.112, 3.573, 9.922], [10.017, 4.857, 15.243], [2.063, 1.444, 8.023], [8.681, 9.394, 10.744], [3.98, 1.221, 6.074], [5.26, 0.381, 6.645], [0.76, 6.857, 7.718], [5.217, 0.581, 8.245], [10.128, 4.132, 6.155], [8.543, 2.496, 7.378], [6.962, 6.324, 8.198], [1.515, 7.2, 6.312], [6.756, 0.891, 6.239], [4.861, 9.972, 9.353], [0.989, 4.765, 11.598], [9.394, 2.691, 10.409], [7.204, 1.223, 14.038], [9.312, 0.175, 6.077], [1.975, 3.911, 12.577], [7.287, 5.318, 11.904], [5.068, 1.108, 12.215], [3.102, 7.544, 6.525], [10.377, 0.139, 12.489], [4.773, 9.149, 13.116], [2.576, 0.005, 12.686], [6.26, 9.431, 9.99], [4.676, 4.85, 15.575], [1.327, 10.383, 10.319], [10.406, 1.865, 9.405], [6.392, 5.501, 9.452], [5.479, 2.647, 12.345], [1.259, 4.335, 6.116], [4.125, 8.691, 8.66], [1.445, 5.381, 10.137], [7.865, 5.227, 7.332], [2.407, 1.551, 6.392], [9.033, 7.47, 13.281], [0.138, 7.477, 13.238], [0.943, 5.465, 8.539], [9.067, 4.085, 7.411], [7.742, 9.184, 9.397], [10.454, 2.134, 16.348], [0.387, 9.993, 7.942], [8.88, 0.075, 11.874], [6.902, 2.571, 13.158], [1.448, 0.438, 5.696], [8.637, 1.532, 11.246], [4.314, 3.306, 13.213], [7.754, 7.709, 8.63], [10.221, 3.725, 11.407], [8.077, 10.421, 8.397], [6.903, 4.489, 10.613], [2.866, 3.487, 13.889], [0.643, 8.482, 5.759], [5.111, 9.277, 6.32], [0.287, 9.986, 6.318], [4.492, 8.036, 7.203], [2.027, 2.975, 5.658], [0.948, 0.635, 8.943], [1.867, 4.512, 7.619], [5.385, 3.411, 15.638], [8.472, 9.747, 22.059], [7.604, 5.202, 17.138], [4.591, 9.74, 23.545], [5.245, 2.735, 18.408], [9.569, 7.948, 19.397], [2.09, 1.227, 18.111], [5.924, 0.688, 14.86], [6.142, 6.668, 17.132], [9.664, 8.069, 17.416], [5.6, 8.588, 19.629], [0.637, 0.985, 23.156], [2.334, 7.927, 19.053], [7.357, 0.998, 21.776], [2.182, 4.52, 18.224], [6.959, 8.086, 15.878], [5.889, 0.993, 23.17], [9.167, 3.757, 16.543], [3.229, 6.231, 22.065], [3.493, 9.627, 19.859], [1.782, 9.733, 23.583], [5.947, 5.523, 19.162], [4.591, 6.234, 23.547], [1.834, 7.875, 17.164], [1.784, 6.23, 23.584], [1.663, 10.242, 15.835], [7.037, 6.246, 23.597], [1.786, 2.732, 23.583], [4.59, 7.891, 18.147], [4.641, 4.49, 21.582], [0.64, 7.984, 23.16], [4.638, 0.988, 21.584], [0.638, 4.483, 23.159], [6.046, 1.844, 16.621], [9.8, 4.406, 18.297], [4.594, 2.742, 23.538], [8.064, 2.771, 20.046], [4.061, 1.113, 19.011], [0.804, 4.586, 19.623], [8.566, 6.198, 19.966], [7.781, 0.949, 19.21], [2.379, 2.348, 14.922], [4.108, 4.505, 19.078], [9.884, 0.997, 21.572], [3.373, 2.783, 20.004], [9.889, 7.992, 21.576], [4.642, 7.983, 21.587], [9.842, 9.747, 23.53], [5.888, 4.493, 23.172], [8.475, 6.246, 22.065], [3.274, 6.238, 19.957], [7.36, 7.995, 21.779], [7.037, 2.744, 23.592], [7.034, 9.744, 23.589], [8.514, 9.706, 20.008], [7.697, 4.575, 19.117], [5.918, 0.048, 19.4], [2.111, 0.983, 21.768], [9.843, 6.241, 23.538], [4.483, 0.652, 17.085], [8.473, 2.747, 22.061], [3.227, 9.734, 22.066], [0.668, 2.716, 20.115], [0.704, 0.868, 19.564], [0.704, 6.684, 19.503], [9.886, 4.495, 21.576], [2.115, 7.982, 21.775], [7.359, 4.5, 21.781], [2.111, 4.482, 21.77], [9.48, 9.816, 15.826], [9.845, 2.743, 23.532], [5.89, 7.99, 23.174], [3.227, 2.735, 22.061], [7.539, 0.139, 17.25], [0.756, 7.659, 14.741], [3.163, 4.821, 14.858], [9.137, 0.881, 16.53], [7.208, 8.044, 18.455], [6.775, 7.926, 13.63], [1.45, 5.814, 16.197], [8.154, 1.851, 15.235], [8.147, 8.926, 16.837], [4.417, 5.331, 17.124], [0.803, 9.27, 19.527], [1.599, 1.429, 16.284], [9.672, 0.838, 18.364], [3.873, 9.936, 15.241], [7.73, 2.594, 17.642], [8.88, 5.093, 13.288], [5.619, 6.069, 15.094], [0.548, 8.838, 16.142]]}, "structure_after_r2SCAN": {"cell_angstrom": [10.5, 10.5, 29.0], "elements": "Si O O O O Si O Si O O O O O O O O Si O O O O Si Si O Si Si Si Si O O O O O O O O O Si O O O Si Si O O O Si O Si Si Si Si O O Si O O O O O O O Si Si O O Si Si O Si O O Hf O O O Hf O O Hf O Hf Hf Hf O O O Hf Hf Hf O O O O O O O O O O O Hf O Hf Hf O O O Hf Hf O Hf O Hf O O O O O Hf Hf O O O O O Hf O O O O Hf Hf O Hf O O O O O O O Hf Hf O O O Al O Ca Ca O Al O O Al O Ca O Ca O Al", "tags": "111110011001101000000000011101110111111111001001100110110110101100000001212111111121211212121212122122221121111111212222212221112212211122221222111111111111111111", "positions_angstrom": [[1.238, 9.957, 11.85], [5.717, 3.323, 10.772], [7.82, 10.478, 13.018], [0.984, 8.373, 11.992], [3.944, 10.213, 10.613], [8.188, 0.898, 7.051], [1.486, 5.811, 5.403], [4.102, 10.311, 12.229], [0.5, 5.96, 12.503], [5.612, 6.841, 7.399], [10.018, 4.666, 8.662], [8.142, 3.58, 9.879], [10.165, 5.017, 15.026], [2.063, 1.444, 8.023], [8.712, 9.368, 10.696], [3.98, 1.221, 6.074], [5.26, 0.381, 6.645], [0.76, 6.857, 7.718], [5.217, 0.581, 8.245], [10.128, 4.132, 6.155], [8.543, 2.496, 7.378], [6.962, 6.324, 8.198], [1.515, 7.2, 6.312], [6.756, 0.891, 6.239], [4.861, 9.972, 9.353], [1.027, 4.777, 11.544], [9.422, 2.701, 10.366], [7.289, 1.273, 13.891], [9.312, 0.175, 6.077], [2.05, 3.948, 12.477], [7.216, 5.263, 11.859], [4.891, 1.213, 12.286], [3.102, 7.544, 6.525], [10.382, 0.104, 12.455], [4.784, 9.204, 13.151], [2.526, -0.024, 12.668], [6.269, 9.426, 9.977], [4.817, 5.042, 15.361], [1.359, 10.4, 10.292], [10.422, 1.881, 9.357], [6.379, 5.494, 9.427], [5.485, 2.689, 12.232], [1.259, 4.335, 6.116], [4.125, 8.691, 8.66], [1.477, 5.406, 10.097], [7.865, 5.227, 7.332], [2.407, 1.551, 6.392], [9.058, 7.465, 13.128], [0.161, 7.49, 13.106], [0.943, 5.465, 8.539], [9.067, 4.085, 7.411], [7.745, 9.178, 9.379], [10.654, 2.28, 16.077], [0.387, 9.993, 7.942], [8.911, 0.061, 11.802], [6.94, 2.566, 12.963], [1.448, 0.438, 5.696], [8.685, 1.517, 11.174], [4.456, 3.604, 13.048], [7.754, 7.709, 8.63], [10.258, 3.731, 11.358], [8.077, 10.421, 8.397], [6.89, 4.447, 10.546], [3.011, 3.648, 13.758], [0.643, 8.482, 5.759], [5.111, 9.277, 6.32], [0.287, 9.986, 6.318], [4.492, 8.036, 7.203], [2.027, 2.975, 5.658], [0.948, 0.635, 8.943], [1.867, 4.512, 7.619], [5.557, 3.62, 15.416], [8.696, 9.979, 21.798], [7.796, 5.382, 16.88], [4.816, 9.972, 23.284], [5.482, 2.953, 18.22], [9.774, 8.16, 19.151], [2.286, 1.439, 17.912], [6.046, 0.788, 14.777], [6.356, 6.851, 16.876], [9.883, 8.248, 17.173], [5.784, 8.764, 19.337], [0.862, 1.217, 22.895], [2.519, 8.146, 18.802], [7.581, 1.23, 21.514], [2.39, 4.771, 18.056], [7.137, 8.27, 15.634], [6.113, 1.225, 22.908], [9.367, 3.882, 16.306], [3.454, 6.463, 21.804], [3.713, 9.825, 19.606], [2.007, 9.965, 23.322], [6.164, 5.801, 18.918], [4.816, 6.466, 23.285], [2.073, 8.053, 16.901], [2.008, 6.462, 23.322], [1.868, 10.37, 15.694], [7.261, 6.478, 23.336], [2.011, 2.963, 23.321], [4.818, 8.195, 17.753], [4.866, 4.722, 21.32], [0.864, 8.215, 22.899], [4.862, 1.22, 21.323], [0.863, 4.715, 22.898], [6.194, 2.054, 16.418], [10.0, 4.585, 18.038], [4.819, 2.974, 23.277], [8.299, 2.993, 19.783], [4.276, 1.33, 18.852], [0.949, 4.786, 19.397], [8.796, 6.391, 19.699], [7.978, 1.155, 18.961], [2.601, 2.5, 14.79], [4.315, 4.742, 18.861], [10.109, 1.229, 21.311], [3.586, 3.021, 19.765], [10.113, 8.224, 21.315], [4.866, 8.214, 21.326], [10.066, 9.978, 23.269], [6.113, 4.725, 22.91], [8.699, 6.478, 21.803], [3.564, 6.539, 19.695], [7.584, 8.226, 21.518], [7.262, 2.976, 23.33], [7.259, 9.976, 23.327], [8.755, 9.93, 19.748], [7.888, 4.783, 18.852], [6.138, 0.216, 19.194], [2.335, 1.215, 21.507], [10.067, 6.473, 23.276], [4.662, 0.855, 16.956], [8.697, 2.979, 21.799], [3.452, 9.966, 21.805], [0.921, 2.929, 19.918], [0.88, 1.085, 19.322], [0.926, 6.902, 19.263], [10.111, 4.727, 21.314], [2.34, 8.213, 21.514], [7.584, 4.732, 21.519], [2.336, 4.714, 21.508], [9.66, 9.982, 15.583], [10.069, 2.975, 23.271], [6.115, 8.222, 22.912], [3.452, 2.966, 21.8], [7.742, 0.314, 17.032], [0.819, 7.768, 14.57], [3.279, 5.004, 14.712], [9.322, 1.043, 16.273], [7.432, 8.241, 18.2], [6.794, 7.965, 13.421], [1.55, 5.998, 16.024], [8.317, 1.972, 14.981], [8.337, 9.103, 16.594], [4.63, 5.521, 16.916], [1.009, 9.488, 19.264], [1.814, 1.562, 16.086], [9.87, 1.081, 18.11], [4.143, 9.733, 15.468], [7.91, 2.783, 17.387], [8.9, 5.123, 13.137], [5.732, 6.273, 14.855], [0.717, 9.003, 15.916]]}, "run_times": ["melt and quench of 2 cells with the learned potential PET-MAD, 64 runs (162 atoms): 1,917 to 4,628 s each on 4 vCPUs (AMD EPYC, Intel Xeon).", "r²SCAN relaxation, 128 runs (162 atoms): 103 to 1,247 s each on 16 vCPUs (AMD EPYC, Intel Xeon).", "HSE06 single point, 4 runs (162 atoms): 404 to 486 s each on 16 vCPUs (AMD EPYC)."]}